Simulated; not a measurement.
{"formula": "VRh5In4", "space_group": "P4/mmm", "property": "orbital make-up of the electronic states", "method": {"name": "r²SCAN, with Löwdin's projections of the states", "program": "our DFT code", "known_error": "In our tests on 61 crystals, our DFT code and VASP agreed within 0.05 eV on a centre and 1 point on a share nine times in ten, but another choice of orbitals often changes a share by 10 to 60% of itself, and typically moves a centre by 0.1 eV, or by 0.3 for an early metal's d and 0.7 for a metal's p."}, "notes": ["Our DFT code projects the states on free atoms' orbitals, made orthogonal by Löwdin's method, and our own script averages over energy, so counts and shares are approximate.", "A shell's centre is the mean energy of the middle 80% of its filled states, over all its element's atoms, and its marks are the means around their 10% and 90% points. Its count includes its share of the bonds, so a formally empty shell has one too.", "Energies are from the Fermi level, and states are counted down to −12 eV, or −17 for V 3d, In 5s and In 5p. A shell may have gaps between its marks, so its centre is a mean and needn't be a level. Weight in a distant band can pull a mark far out, and the centre too.", "Densities of states are of both spins, and are converged to about 5%, except beside narrow peaks and in dips. Those at the Fermi level are averaged over about 0.1 eV, so beside a steep edge they take in its tail.", "The rest of the states lies in shells that aren't named, such as most elements' outer s, or in no orbital, as between the atoms. Most metals' empty p shells aren't projected on, so their neighbours' counts and shares take in part of that weight.", "These states are calculated without spin–orbit coupling, which would split In 5p.", "The remaining notes are on the crystal's structure and ground state.", "r²SCAN can give a metal moments that are too large, or that the real one lacks, and can choose the wrong order."], "caution": "The crystal's structure or ground state is in some doubt; see the notes after the results.", "values": {"filled_shells": {"V 3d": {"electrons_per_atom": 3.7, "centre_eV": -2.41, "lower_mark_eV": -4.6, "upper_mark_eV": -0.4}, "Rh 4d": {"electrons_per_atom": 8.5, "centre_eV": -2.68, "lower_mark_eV": -4.6, "upper_mark_eV": -1.2}, "In 5s": {"electrons_per_atom": 1.0, "centre_eV": -6.95, "lower_mark_eV": -9.2, "upper_mark_eV": -3.9}, "In 5p": {"electrons_per_atom": 2.0, "centre_eV": -4.16, "lower_mark_eV": -7.8, "upper_mark_eV": -1.4}}, "states_at_the_fermi_level_per_eV_per_atom": 0.54, "mean_states_per_eV_per_atom_in_ranges_from_the_fermi_level": {"−1.5 to 0 eV": 0.65, "−0.3 to 0 eV": 0.45, "0 to 0.3 eV": 0.59, "0 to 1.5 eV": 0.63}, "shares_at_the_fermi_level_percent": {"Rh 4d": 54, "V 3d": 24, "In 5p": 14, "In 5s": 2, "the rest": 6}, "states_at_the_fermi_level_per_eV_per_atom_of_its_element": {"V 3d": 1.3, "Rh 4d": 0.58, "In 5s": 0.024, "In 5p": 0.19}}, "structure": {"cell": {"a": 3.104, "c": 16.574}, "sites": [["V", "1a", 0, 0, 0], ["Rh", "1d", 0.5, 0.5, 0.5], ["Rh", "2h", 0.5, 0.5, 0.0853], ["Rh", "2h", 0.5, 0.5, 0.2944], ["In", "2g", 0, 0, 0.1925], ["In", "2g", 0, 0, 0.3976]], "relaxed_in": "r²SCAN", "starting_structure": "a calculated one from the Alexandria database"}, "ground_state": {"method": "r²SCAN", "program": "our DFT code", "energy_above_hull_meV_per_atom": 25, "magnetic_order": "antiferromagnetic"}, "notes_on_the_results": {"notes": ["Within 1.5 eV of the Fermi level the density of states, per eV and atom and averaged over about 0.1 eV, is highest (1.69) at the lower end of that range. Within 1.5 eV of the Fermi level it is lowest (0.40) at −0.75 eV.", "The remaining notes are on the crystal's structure and ground state.", "In its magnetic order, a distortion strains the crystal by up to 0.3%, which is averaged out in the structure that is given."]}, "run_times": {"this_property": ["Our DFT code, r²SCAN single point with density of states (20 atoms, 198 k-points, 924-point k-mesh for the density of states, spin-polarised): 1.9 min on 16 vCPUs (AMD EPYC)."]}}